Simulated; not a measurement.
{"material": "amorphous Si₃N₄", "defect": "Si in place of N", "method": "These results are calculated by density functional theory, in the hybrid HSE06 unless a key names another functional. The film is modelled by 6 periodic cells, with no surface, which were chosen from 32 for a low energy, a wide gap and few dangling bonds. First learned NEP potentials quenched them from the melt at about 20 K/ps and a chosen density, with springs against gas molecules, and the learned PET-MAD-S 1.6 annealed those. r²SCAN then aged each by keeping whichever of over 100 local disturbances lowered it, and r²SCAN+rVV10 relaxed it to zero stress. Plain r²SCAN then relaxed its atoms once more. Each site is a random N atom of a cell. The film only relaxes about the defect, and isn't melted or annealed with it, so an impurity that was there during growth may be bonded otherwise. Our plane-wave PAW DFT code relaxed each charge at fixed volume and spin, first in r²SCAN (500 eV) from distorted starts and from the neighbouring charges' structures, and then in HSE06 (450 eV) from the best of those, at Γ. Spin–orbit coupling and zero-point motion are left out. Charged cells have Kumagai and Oba's correction, and vertical levels that of Gake et al., both in our own code, with the film's dielectric constants from perturbation theory in r²SCAN, at Γ in one to three of its cells. A carrier that is trapped away from the defect gets a point charge of its own, even in a neutral cell. Where such a neutral has one pair and no spin, the defect's point charge is shifted by the dipole of the ions' moves. With a distant carrier the correction is rough, and can be off by more than the error stated below.", "known_error": "In our tests, mostly on vacancies, H and main-group guests in oxides and nitrides, a site's thermodynamic level in HSE06 moved by 0.05 eV in VASP at the same structures (root mean square), by 0.2 in a cell four times as large, and by 0.2 with 60% more starts, which moved a mean of six sites by 0.1. Most hardly moved, and a few by 1 eV or more. Those starts moved HSE06's vertical levels by 0.4 eV, and formation energies in both HSE06 and r²SCAN by 0.2, apart from two sites in Si₃N₄. Where we compared them, HSE06's gaps of such cells lay from about 1.5 eV under measured ones (SiO₂ and AlN) to about 1 over (Nb₂O₅), so whether a level near an edge is in a real film's gap isn't settled.", "check_against_measurements": "We found no measured level of an identified defect in an amorphous nitride. In HSE06, eleven vertical levels in amorphous oxides were 0.9 eV from measured absorption, photoemission and detrapping energies (root mean square), which misses our bar of 0.6, though an absorption also has the attraction that these leave out. The error in a change was 1.2 eV, against 2.1 for predicting none. HSE06's thermodynamic levels in two silicate glasses failed against redox potentials in melts: under 80% of pairs were in order, and changes were worse than predicting none. A melt compensates each charge and these cells don't, and the errors follow the defect's charge, by about 1 eV for each unit.", "warnings": ["Some of these results are doubtful; see the notes after them."], "definitions": "A level is the Fermi level at which two relaxed charges are equal in energy, whatever barrier lies between them. A vertical level keeps the atoms of its first charge, and has no attraction between electron and hole. Each method's edges are its own highest filled and lowest empty levels of the same cell with nothing added. They can be tail states, and they and the film's own traps can lie on the miscoordinated atoms that a fast quench leaves. U is the level at which a charge gains an electron less that at which it loses one. It is given only at sites where every carrier is on or beside the defect, so its mean needn't be the difference of the mean levels. A carrier counts as spread if under about half of it lies in a sphere of 15 atoms' volume. So small a cell can't hold a shallow, hydrogen-like state. A state with no unpaired electron is spin-restricted. Each method has its own state of each charge, which is the lowest that it found before any correction, except that one with a spread carrier has to be 0.7 eV lower to count, and one with a carrier trapped elsewhere 0.5 eV. Charges that weren't tried can be lower, as the film itself can trap further carriers. A bond is any contact within 0.45 Å of the covalent radii's sum that no third atom bridges at over 80°. But two cations, or two anions, that have two N or O neighbours in common count as bonded only if they share a filled orbital near the gap. Formation energies have the Fermi level at the method's own valence edge, and exchange atoms with Si and N₂ molecules. They leave out what the glass itself gained, where undoing the defect shows a gain. An atom's spin or share is that in its Voronoi cell. Where a state lists contacts between the film's cations, two that have an N or O neighbour in common appear only if they share a filled orbital near the gap. A real bond can be missing from that list.", "charges_tried": ["+2", "+1", "0", "−1"], "site": "6 of 6", "place_angstrom": [7.68, 1.71, 10.8], "bonds_of_the_N_that_was_there_in_r2scan": "Si at 1.71, Si at 1.71, Si at 1.71 Å", "the_host_cells_atoms_by_number_of_bonds_in_r2scan": {"N": {"2": 1, "3": 60, "4": 3}, "Si": {"4": 46, "5": 2}}, "structure_before_relaxing_made_from_the_r2scan_host": {"lattice_angstrom": [[10.866, -0.088, 0.295], [-0.088, 10.494, 0.04], [0.295, 0.04, 10.724]], "positions_angstrom": {"N1": [0.56, 8.47, 8.02], "N2": [6.77, 1.31, 4.65], "N3": [5.46, 4.02, 6.15], "N4": [11.08, 0.32, 6.67], "N5": [6.6, 5.44, 7.87], "N6": [0.58, 2.93, 6.94], "N7": [1.44, 10.17, 0.39], "N8": [7.88, 6.0, 10.3], "N9": [8.5, 2.17, 2.71], "N10": [9.16, 0.1, 4.57], "N11": [7.4, 5.54, 5.11], "N12": [8.8, 4.0, 6.97], "N13": [10.14, 1.67, 0.5], "N14": [2.56, 9.46, 6.2], "N15": [0.53, 8.18, 5.36], "N16": [10.78, 8.97, 2.85], "N17": [2.85, 3.93, 5.92], "N18": [7.27, 5.29, 2.46], "N19": [3.77, 9.6, 8.88], "N20": [6.74, 8.08, 8.52], "N21": [9.9, 2.83, 4.82], "N22": [2.49, 5.02, 10.79], "N23": [3.82, 8.86, 0.98], "N24": [2.73, 0.16, 2.77], "N25": [8.17, 10.1, 2.03], "N26": [4.64, 6.51, 2.17], "N27": [5.17, 9.72, 3.69], "N28": [9.37, 2.07, 8.68], "N29": [5.74, 4.02, 1.01], "N30": [5.74, 1.39, 2.04], "N31": [5.2, 10.49, 7.02], "N32": [3.22, 2.82, 1.86], "N33": [2.08, 2.42, 10.16], "N34": [2.97, 1.57, 7.5], "N35": [4.16, 4.04, 8.75], "N36": [0.48, 3.46, 2.01], "N37": [10.99, 0.88, 2.86], "N38": [0.36, 0.39, 8.91], "N39": [8.87, 3.8, 0.54], "N40": [10.94, 6.4, 10.22], "N41": [3.0, 8.14, 3.52], "N42": [2.31, 6.0, 8.01], "N43": [2.71, 6.46, 5.18], "N44": [4.73, 4.79, 3.91], "N45": [5.19, 7.09, 4.96], "N46": [8.89, 6.88, 6.83], "N47": [2.33, 7.55, 10.11], "N48": [9.02, 7.32, 1.6], "N49": [9.65, 6.61, 4.09], "N50": [7.03, 9.1, 5.88], "N51": [6.64, 2.66, 8.36], "N52": [9.05, 9.47, 7.54], "N53": [0.88, 6.53, 1.98], "N54": [0.31, 5.39, 5.89], "N55": [9.08, 8.6, 9.98], "N56": [6.46, 8.27, 0.68], "N57": [6.57, 10.36, 9.38], "N58": [4.82, 1.87, 10.21], "N59": [4.96, 6.52, 9.99], "N60": [7.26, 7.85, 3.43], "N61": [4.25, 1.96, 4.33], "N62": [1.7, 2.18, 4.42], "N63": [8.2, 1.24, 6.52], "Si64": [0.89, 9.34, 6.56], "Si65": [2.95, 9.13, 10.43], "Si66": [10.32, 6.74, 5.67], "Si67": [1.88, 3.47, 0.88], "Si68": [6.73, 0.32, 6.06], "Si69": [2.07, 5.41, 6.33], "Si70": [3.76, 9.37, 2.68], "Si71": [5.75, 5.49, 5.22], "Si72": [10.85, 1.45, 8.01], "Si73": [4.27, 3.53, 5.05], "Si74": [6.41, 1.53, 9.67], "Si75": [9.79, 2.87, 1.7], "Si76": [5.62, 3.99, 7.84], "Si77": [1.17, 6.35, 0.41], "Si78": [3.48, 2.45, 9.13], "Si79": [1.11, 10.22, 2.11], "Si80": [9.62, 10.22, 3.07], "Si81": [3.46, 5.54, 9.41], "Si82": [9.39, 6.96, 10.65], "Si83": [1.24, 7.14, 8.8], "Si84": [5.44, 9.52, 8.44], "Si85": [6.53, 6.42, 9.26], "Si86": [8.01, 6.3, 3.68], "Si87": [8.48, 1.75, 4.43], "Si88": [5.54, 5.07, 2.37], "Si89": [2.92, 1.78, 3.28], "Si90": [7.44, 4.7, 0.83], "Si91": [7.69, 8.43, 1.91], "Si92": [6.12, 8.46, 4.52], "Si93": [4.84, 7.47, 0.77], "Si94": [11.19, 2.34, 3.77], "Si95": [7.95, 5.44, 6.74], "Si96": [9.18, 2.37, 10.31], "Si97": [10.43, 7.3, 2.68], "Si98": [4.79, 2.54, 1.08], "Si99": [10.35, 3.78, 6.24], "Si100": [3.87, 6.66, 3.83], "Si101": [8.17, 2.56, 7.61], "Si102": [7.41, 8.99, 9.97], "Si103": [7.93, 8.29, 7.11], "Si104": [7.45, 1.14, 1.7], "Si105": [10.16, 9.35, 8.9], "Si106": [2.25, 8.09, 5.03], "Si107": [3.48, 10.44, 7.3], "Si108": [5.49, 0.96, 3.66], "Si109": [2.04, 2.47, 6.17], "Si110": [0.99, 1.05, 10.33], "Si111": [9.46, 0.06, 6.2], "Si112": [7.68, 1.71, 10.8]}}, "gap_in_hse06_ev": 3.91, "gap_in_r2scan_ev": 3.02, "levels": [{"charges": "+2/+1", "above_valence_edge_in_hse06_ev": null, "below_conduction_edge_in_hse06_ev": null, "notes_on_hse06": ["Here there is no value, as our model of point charges can't reliably place the carriers of charge +2 and +1."]}, {"charges": "+1/0", "above_valence_edge_in_hse06_ev": null, "below_conduction_edge_in_hse06_ev": null, "notes_on_hse06": ["Here there is no value, as our model of point charges can't reliably place the carriers of charge +1."]}, {"charges": "0/−1", "above_valence_edge_in_hse06_ev": 1.97, "below_conduction_edge_in_hse06_ev": 1.94, "above_valence_edge_in_r2scan_ev": 1.42, "notes_on_hse06": ["Here a carrier lies mainly on the film's atoms beyond the defect's first neighbours at charge 0 and −1, in a trap that the film has anyway or that the defect made."]}], "states_in_hse06": [{"charge": "+2", "unpaired_electrons": 1, "carriers": "some trapped elsewhere in the film", "lowest_of_the_charges_tried_at_fermi_levels": "unknown, as one charge has no reliable energy", "bonds_of_the_added_Si": "N at 1.67, N at 1.69, N at 1.97, Si at 2.48 Å", "new_bonds_between_anions": ["N13–Si112 at 1.67 Å", "N28–Si112 at 1.69 Å", "N38–Si112 at 1.97 Å"], "atoms_with_most_spin": [{"atom": "Si74", "spin": 0.46, "from_the_added_atom_angstrom": 3.0, "bonds": "N at 1.70, N at 1.73, N at 1.73 Å"}, {"atom": "Si112", "spin": 0.15}], "trapped_pairs": [{"what": "a pair of electrons", "mainly_on": [{"atom": "Si96", "share": 0.49, "from_the_added_atom_angstrom": 3.4, "bonds": "N at 1.77, N at 1.83 Å"}]}], "other_minima": [{"uncorrected_energy_over_this_in_hse06_ev": 0.42, "unpaired_electrons": 1}, {"uncorrected_energy_over_this_in_hse06_ev": 0.6, "unpaired_electrons": 1, "carriers": "on or beside the defect"}], "unpaired_electrons_tried_in_either_method": [1, 3], "starts": {"HSE06": 3, "r²SCAN": 14}, "largest_force_ev_per_angstrom": 0.034, "relaxed_positions_of_atoms_that_moved_over_0.15_angstrom": {"N1": [0.62, 8.53, 8.14], "N13": [10.24, 1.77, 0.55], "N22": [2.63, 5.02, 10.86], "N28": [9.23, 2.02, 8.74], "N30": [5.88, 1.36, 1.88], "N38": [-0.04, 0.43, 9.13], "N39": [9.01, 4.14, 0.62], "N40": [10.64, 6.25, 9.94], "N47": [2.19, 7.6, 10.22], "Si77": [1.69, 6.41, 0.74], "Si96": [10.48, 4.49, 9.98], "Si104": [7.61, 1.09, 1.58], "Si112": [9.31, 1.28, 10.26]}}, {"charge": "+1", "unpaired_electrons": 0, "carriers": "some trapped elsewhere in the film", "lowest_of_the_charges_tried_at_fermi_levels": "unknown, as one charge has no reliable energy", "bonds_of_the_added_Si": "N at 1.72, N at 1.73, Si at 2.38, Si at 2.48 Å", "new_bonds_between_anions": ["N13–Si112 at 1.71 Å", "N28–Si112 at 1.73 Å"], "trapped_pairs": [{"what": "a pair of electrons", "mainly_on": [{"atom": "Si96", "share": 0.42, "from_the_added_atom_angstrom": 3.7, "bonds": "N at 1.76, N at 1.82 Å"}]}], "unpaired_electrons_tried_in_either_method": [0, 2], "starts": {"HSE06": 2, "r²SCAN": 18}, "largest_force_ev_per_angstrom": 0.02, "relaxed_positions_of_atoms_that_moved_over_0.15_angstrom": {"N20": [6.61, 8.07, 8.32], "N22": [2.63, 5.02, 10.86], "N28": [9.25, 1.89, 8.76], "N39": [8.96, 4.07, 0.57], "N40": [10.65, 6.2, 9.97], "N47": [2.17, 7.6, 10.21], "N56": [6.53, 8.44, 0.7], "Si74": [6.24, 1.56, 9.54], "Si77": [1.64, 6.41, 0.71], "Si82": [9.23, 6.97, 10.63], "Si85": [6.49, 6.54, 9.19], "Si96": [10.49, 4.45, 10.0], "Si102": [7.74, 9.54, 10.31], "Si112": [9.03, 1.09, 10.28]}}, {"charge": "0", "unpaired_electrons": 1, "carriers": "some trapped elsewhere in the film", "lowest_of_the_charges_tried_at_fermi_levels": "unknown, as one charge has no reliable energy", "formation_energy_in_r2scan_ev": 6.66, "correction_included_in_hse06_ev": 0.1, "bonds_of_the_added_Si": "N at 1.76, N at 1.76, Si at 2.35, Si at 2.38, Si at 2.64 Å", "new_bonds_between_anions": ["N13–Si112 at 1.76 Å", "N28–Si112 at 1.76 Å"], "atoms_with_most_spin": [{"atom": "Si74", "spin": 0.32, "from_the_added_atom_angstrom": 2.6, "bonds": "N at 1.72, N at 1.72, N at 1.73, Si at 2.64 Å"}, {"atom": "Si104", "spin": 0.2, "from_the_added_atom_angstrom": 2.3, "bonds": "N at 1.75, N at 1.77, N at 1.79, Si at 2.35 Å"}, {"atom": "Si112", "spin": 0.11}], "trapped_pairs": [{"what": "a pair of electrons", "mainly_on": [{"atom": "Si96", "share": 0.3, "from_the_added_atom_angstrom": 3.6, "bonds": "N at 1.76, N at 1.82 Å"}]}], "unpaired_electrons_tried_in_either_method": [1], "starts": {"HSE06": 2, "r²SCAN": 23}, "largest_force_ev_per_angstrom": 0.016, "relaxed_positions_of_atoms_that_moved_over_0.15_angstrom": {"N13": [10.04, 1.55, 0.49], "N20": [6.59, 8.04, 8.28], "N22": [2.64, 5.02, 10.86], "N28": [9.24, 1.91, 8.77], "N39": [8.96, 4.07, 0.59], "N40": [10.63, 6.21, 9.97], "N47": [2.16, 7.6, 10.21], "N51": [6.55, 2.63, 8.21], "N56": [6.53, 8.45, 0.72], "Si77": [1.65, 6.4, 0.71], "Si82": [9.22, 7.01, 10.63], "Si85": [6.49, 6.54, 9.18], "Si96": [10.49, 4.46, 10.03], "Si102": [7.71, 9.6, 10.33], "Si112": [8.84, 1.24, 10.35]}}, {"charge": "−1", "unpaired_electrons": 0, "carriers": "some trapped elsewhere in the film", "lowest_of_the_charges_tried_at_fermi_levels": "unknown, as one charge has no reliable energy", "formation_energy_in_r2scan_ev": 8.08, "correction_included_in_hse06_ev": 0.11, "bonds_of_the_added_Si": "N at 1.82, N at 1.84, Si at 2.25, Si at 2.38, Si at 2.41 Å", "new_bonds_between_anions": ["N13–Si112 at 1.84 Å", "N28–Si112 at 1.82 Å"], "trapped_pairs": [{"what": "a pair of electrons", "mainly_on": [{"atom": "Si96", "share": 0.25, "from_the_added_atom_angstrom": 3.6, "bonds": "N at 1.77, N at 1.81 Å"}, {"atom": "Si112", "share": 0.12}]}], "unpaired_electrons_tried_in_either_method": [0], "starts": {"HSE06": 1, "r²SCAN": 11}, "largest_force_ev_per_angstrom": 0.017, "relaxed_positions_of_atoms_that_moved_over_0.15_angstrom": {"N8": [7.75, 6.08, 10.33], "N13": [10.01, 1.55, 0.47], "N20": [6.57, 8.01, 8.25], "N22": [2.64, 5.02, 10.86], "N25": [8.24, 10.06, 2.19], "N28": [9.27, 1.95, 8.77], "N39": [8.96, 4.07, 0.61], "N40": [10.61, 6.22, 9.97], "N47": [2.15, 7.6, 10.22], "N51": [6.53, 2.59, 8.12], "N56": [6.52, 8.46, 0.74], "N57": [6.4, 10.33, 9.43], "Si77": [1.65, 6.39, 0.72], "Si82": [9.21, 7.04, 10.63], "Si93": [4.94, 7.59, 0.75], "Si96": [10.5, 4.47, 10.06], "Si102": [7.67, 9.67, 10.36], "Si104": [7.61, 1.17, 1.76], "Si112": [8.67, 1.37, 10.38]}}], "notes_on_the_results": {"warnings": ["In Si₃N₄, in both HSE06 and r²SCAN, a longer search lowered a few sites of defects in place of N by 2 eV or more, as the network rebonded about them, so these formation energies are the least settled."]}}